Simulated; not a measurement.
{"formula": "Ca2Pd3Au3", "space_group": "Pmmm", "property": "Bader charges", "method": {"name": "r²SCAN, with Bader's analysis of the density", "program": "our DFT code", "known_error": "In our tests on over 100 crystals, our DFT code's and VASP's mean charges of an element differed by 0.01 e in the median, and by about 0.3 e at most, in perchlorates, where our DFT code's match a calculation with all the electrons."}, "notes": ["Sites are numbered by element in the order of the structure's list, and are given only where an element's atoms differ by 0.05 e or more.", "A Bader charge is not an oxidation state: in a salt it's usually smaller, and in an alloy it also counts how the atoms share the space.", "Our own script averages the atoms' charges, and gives any maximum of the density on a bond between two like atoms of a non-metal or metalloid to those atoms.", "Electrons between the atoms, as in an electride, count as an atom's unless the density has a maximum there.", "The values leave out spin–orbit coupling."], "structure": {"cell": {"a": 4.167, "b": 4.245, "c": 8.115}, "sites": [["Ca", "2q", 0, 0, 0.2432], ["Pd", "1b", 0.5, 0, 0], ["Pd", "1d", 0.5, 0, 0.5], ["Pd", "1e", 0, 0.5, 0], ["Au", "1g", 0, 0.5, 0.5], ["Au", "2t", 0.5, 0.5, 0.2441]], "relaxed_in": "r²SCAN", "starting_structure": "a calculated one from the Alexandria database"}, "values": {"mean_charges_e": {"Ca": 1.36, "Pd": -0.37, "Au": -0.54}, "charges_of_unlike_sites_e": {"Pd1": -0.41, "Pd2": -0.32, "Pd3": -0.38}, "mean_basin_volumes_Å3": {"Ca": 11.4, "Pd": 18.8, "Au": 21.4}}, "ground_state": {"method": "r²SCAN", "program": "our DFT code", "energy_above_hull_meV_per_atom": 8, "magnetic_order": "none"}, "run_times": {"this_property": ["Our DFT code, r²SCAN single point with Bader charges (8 atoms, 630 k-points): 36 s on 4 vCPUs (AMD EPYC)."]}}